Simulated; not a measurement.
{"formula": "Ca2MgNpO6", "space_group": "P2_1/c", "property": "relaxed structure and formation energy", "method": {"name": "r²SCAN", "program": "dft", "known_error": "On compounds of Pa to Cm in our tests, with or without rVV10, it missed over 50 measured formation enthalpies by 0.07 to 0.08 eV per atom and 147 volumes by 2.2% on average."}, "notes": ["A learned potential took the relaxation's first steps, and DFT finished it. No distortion of lower symmetry was looked for, except any that an order of spins or orbitals brings, so the crystal may be unstable against one.", "The values with spin–orbit coupling rest on a further run, with no atom moved and the spins started along c. All the others leave it out. With Pa to Cm we haven't tested the coupling's effect on the formation energy against measurement, and it can differ much between functionals and between programs.", "The hull is built from a list of measured and predicted phases of these elements, in the same method. Most of those were relaxed by a learned potential and then loosely by DFT, which in a few left the potential's cell as it was.", "In our tests the cohesive energies of Th to Cm missed by up to 1 eV per atom.", "A label such as O1 counts that element's sites, in the structure's order.", "The formation energy is relative to fcc Ca, hcp Mg, α-Np and O₂ molecules.", "Our list of phases has no other structure of this formula, so none was compared.", "A partly filled 5f shell has several states in r²SCAN, and a calculation can end in one that is up to 0.1 eV per atom above the lowest, with another gap and another ranking of the magnetic orders.", "The moments on neptunium are the spins alone, without the orbital moment, which opposes the spin and is usually as large or larger. The real moments on neptunium, and their order, may be quite different, or they may vanish.", "Neptunium has no stable isotope, so this crystal is radioactive.", "With spin–orbit coupling a gap in r²SCAN is usually too narrow, so it needn't be nearer the real one than the gap without.", "r²SCAN can choose the wrong magnetic order, or give one to a crystal that really has none."], "caution": "Some of these results are doubtful; see the notes after them.", "structure": {"cell": {"a": 5.55, "b": 5.728, "c": 9.648, "beta": 124.47}, "sites": [["Ca", "4e", 0.2313, 0.0543, 0.7471], ["Mg", "2a", 0, 0, 0], ["Np", "2d", 0.5, 0, 0.5], ["O", "4e", 0.1488, 0.1981, 0.4475], ["O", "4e", 0.2437, 0.7056, 0.4406], ["O", "4e", 0.3597, 0.0406, 0.2527]], "relaxed_in": "r²SCAN", "before_relaxation": {"source": "a calculated one from the Alexandria database", "space_group": "P2_1/c", "cell": {"a": 5.602, "b": 5.777, "c": 9.752, "beta": 124.45}, "sites": [["Ca", "4e", 0.2313, 0.0527, 0.7467], ["Mg", "2a", 0, 0, 0], ["Np", "2d", 0.5, 0, 0.5], ["O", "4e", 0.1501, 0.1981, 0.4476], ["O", "4e", 0.2431, 0.7067, 0.4398], ["O", "4e", 0.3611, 0.0414, 0.2538]]}}, "values": {"formation_energy_eV_per_atom": -3.226, "energy_above_hull_meV_per_atom": 11, "cohesive_energy_eV_per_atom": 5.95, "band_gap_eV": 2.27, "gap_is_direct": true, "least_direct_gap_eV": 2.27, "density_g_per_cm3": 5.75, "volume_Å3_per_atom": 12.64, "magnetic_order": "ferromagnetic", "kind_of_order_is_decided_in_this_method": false, "net_moment_μB_per_formula_unit": 1.0, "formation_energy_with_spin_orbit_eV_per_atom": -3.257, "band_gap_with_spin_orbit_eV": 1.91, "dimensions_of_bonding": 3, "is_polar": false, "nearest_neighbours_Å": {"Np–O": 2.06, "Mg–O": 2.1, "Ca–O": 2.33}, "neighbours": {"Ca": "8 O at 2.33 to 2.90 Å [1 more O at 3.33 Å]", "Mg": "6 O (4 at 2.10 and 2 at 2.12 Å) [MgO₆ octahedron, angles 87 to 93°]", "Np": "6 O (4 at 2.06 and 2 at 2.07 Å) [NpO₆ octahedron]", "O1": "1 Np at 2.06 Å, 1 Mg at 2.10 Å and 3 Ca (1 at 2.36, 1 at 2.64 and 1 at 2.78 Å)", "O2": "1 Np at 2.07 Å, 1 Mg at 2.10 Å and 3 Ca (1 at 2.36, 1 at 2.59 and 1 at 2.90 Å)", "O3": "1 Np at 2.06 Å, 1 Mg at 2.12 Å and 2 Ca at 2.33 and 2.42 Å"}, "shortest_distances_of_other_pairs_Å": {"Ca–Mg": 3.22, "Ca–Np": 3.25, "Ca–Ca": 3.87, "Mg–Np": 3.98}, "lowest_mixture_of_other_formulas": [{"formula": "Ca2NpO5", "space_group": "P2_1/c", "share_of_atoms": 0.8, "formation_energy_eV_per_atom": -3.302, "structure_is_by_analogy": true}, {"formula": "MgO", "space_group": "Fm-3m", "share_of_atoms": 0.2, "formation_energy_eV_per_atom": -2.973, "structure_is_from": "the Materials Project"}], "energy_above_that_mixture_meV_per_atom": 11}, "notes_on_the_results": {"notes": ["The lowest orders that were compared lie within 1 meV per magnetic atom of each other, so in this method the crystal would order only below about 10 K, if at all, unless other pairs of spins couple more strongly.", "Through its 8 O, Ca shares faces with 1 Mg and 1 Np, edges with 4 Ca, 2 Mg and 2 Np, and corners with 6 Ca, 1 Mg and 1 Np. Through its 6 O, Mg shares faces with 2 Ca, edges with 4 Ca, and corners with 2 Ca and 6 Np. Through its 6 O, Np shares faces with 2 Ca, edges with 4 Ca, and corners with 2 Ca and 6 Mg.", "The magnetic order is undecided, since the lowest states are too close to rank with confidence.", "The band gap is direct, at the zone-boundary point k = (0.5, 0, 0). Both edges of the gap belong to the majority spin. r²SCAN puts the filled 5f levels of neptunium too high and the empty ones too low, so the real gap may be much wider than r²SCAN's, as it was by 1.5 to 2 eV in our tests of three dioxides. Here k is in the reciprocal axes of the conventional cell."]}, "run_times": {"relaxation_and_ground_state": ["The learned potential PET-OMat, first guess at the structure, which DFT may not use (20 atoms): 11 s on 4 vCPUs (AMD EPYC).", "r²SCAN single point, 6 runs (20 atoms): from 14 s (24 k-points, light settings) to 53 s (36 k-points, spin-polarised) on 4 vCPUs (Intel Xeon), summing to 3.3 min.", "r²SCAN single point, 18 runs (spin-polarised): from 10 s (40 atoms, 12 k-points, light settings) to 2.2 min (40 atoms, 80 k-points) on 16 vCPUs, summing to 13 min.", "r²SCAN relaxation (20 atoms, 36 k-points, spin-polarised, 7 steps): 73 s on 16 vCPUs (Intel Xeon).", "r²SCAN single point with band energies, 4 runs (20 atoms, spin-polarised): from 20 s (160 k-points, bands at 45 k-points) to 92 s (160 k-points, bands at 91 k-points) on 16 vCPUs, summing to 2.9 min.", "r²SCAN+SOC single point with band energies, 2 runs (20 atoms, 24 k-points): 67 s (bands at 15 k-points) and 8.6 min (with a search for the band edges over many further k-points) on 16 vCPUs.", "Together these used 7.5 vCPU-hours."]}}